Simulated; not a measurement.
{"formula": "Rb2Ce2MgSe6", "space_group": "C2/m", "property": "refractive index and optical absorption", "method": {"name": "r²SCAN+rVV10 by independent particles, moved to HSE06's gap, without excitons, local fields, phonons or spin–orbit coupling", "program": "dft", "known_error": "In our tests on 54 crystals with direct gaps over 1.2 eV, it missed the refractive index measured below the gap by 3% on average, while Abbe numbers were about a quarter too high, and absorption near the edge was often only half the measured."}, "notes": ["r²SCAN+rVV10 misplaces the f levels of Ce, so the transitions from or to them are unreliable.", "The onsets share the error of HSE06's gap. In our three tests on gaps that end in an empty f level, HSE06 without spin–orbit coupling lay 0 to 1.1 eV above the measured optical gap.", "The remaining notes are on the crystal's structure and ground state.", "r²SCAN leaves the 4f electron of trivalent Ce at the Fermi level, which can make an insulator a metal. A partly filled 4f shell has several states in r²SCAN, and a calculation can end in one that is up to 0.1 eV per atom above the lowest.", "The gap in r²SCAN+rVV10 is typically 20 to 30% too narrow, by our tests."], "caution": "Some of these results are doubtful; see the notes after them.", "structure": {"cell": {"a": 7.175, "b": 12.385, "c": 8.367, "beta": 106.47}, "sites": [["Rb", "4g", 0, 0.1661, 0], ["Ce", "4h", 0, 0.3335, 0.5], ["Mg", "2c", 0, 0, 0.5], ["Se", "4i", 0.2636, 0, 0.3103], ["Se", "8j", 0.2286, 0.1647, 0.6915]], "relaxed_in": "r²SCAN+rVV10", "starting_structure": "a calculated one from the Alexandria database"}, "values": {"refractive_index_at_long_wavelengths": 2.39, "electronic_permittivity": 5.72, "refractive_index_at_589_nm": 2.92, "refractive_index_at_589_nm_by_polarisation": {"perpendicular to the ab plane": 2.43, "along b": 3.13, "along a": 3.15}, "birefringence_at_long_wavelengths": 0.298, "birefringence_at_589_nm": 0.729, "abbe_number": null, "onset_of_direct_absorption_at_1_per_μm_eV": 2.18, "onset_above_band_gap_eV": 0.15, "onset_of_direct_absorption_at_10_per_μm_eV": 2.29, "direct_absorption_at_589_nm_per_μm": 0.2, "efficiency_of_an_ideal_solar_cell_0.5_μm_thick_by_direct_absorption_percent": 18.2}, "ground_state": {"method": "r²SCAN+rVV10", "program": "dft", "energy_above_hull_meV_per_atom": 68, "magnetic_order": "none"}, "notes_on_the_results": {"notes": ["Every transition is moved up by 0.81 eV, which makes the least direct gap 2.05 eV, as in HSE06. That is also its band gap, to within 0.02 eV.", "The transition across r²SCAN+rVV10's least direct gap, at Γ, is forbidden or nearly so: its Kane energy 2|p|²/m is under 0.01 eV. The first transition at that point whose mean Kane energy is 1 eV or more lies 2.59 eV higher.", "Some polarisation reaches 1 per μm at 2.16 eV, and at 2.26 eV all of them do, a spread of 0.10 eV. The first polarisation lies along a and the last nearly perpendicular to the ab plane, 87° apart.", "Up to 9 eV, the mean ε₂, smoothed by 0.1 eV, has peaks of 5.4 at 2.8 eV, 4.9 at 4.7 eV, 3.9 at 6.1 eV and 6.4 at 8.2 eV.", "Light of 589 nm lies above the direct gap, so the index there is the real part of a complex one, which we haven't tested and which can change fast with the wavelength. The mean index rises by 0.1717 from 656 to 486 nm, for an Abbe number of 11.3, which doesn't count, since the crystal absorbs at or near those wavelengths.", "Sunlight (AM1.5G) offers 13.8 mA/cm² above the band gap of 2.04 eV, of which a film 500 nm thick on a mirror, with no reflection at its front, absorbs 11.4. With only the radiative loss of a perfect absorber with that gap, a film's efficiency would be 18.2%.", "Spin–orbit coupling, which is left out, narrows the least direct gap by 0.21 eV, and may move the onsets by as much. The absorption at 589 nm could then be much stronger.", "The remaining notes are on the crystal's structure and ground state.", "Its Ce comes out tetravalent, with no moment, which is doubtful in a compound without N, O, F or Cl: in our tests Ce was trivalent in all 30 such compounds that had a gap and a measured structure, though most of their formulas ask for that. So the real crystal, if it exists, may have moments on Ce, and then a narrower gap or none, whatever the method's usual error."]}, "run_times": {"this_property": ["HSE06 single point with band energies (11 atoms, 48 k-points, bands at 5 k-points): 7.9 min on 16 vCPUs (Intel Xeon).", "r²SCAN+rVV10 single point with independent-particle optics (11 atoms, 48 k-points, 160 bands, k·p interpolation between the k-points): 4.0 min on 4 vCPUs (Intel Xeon).", "r²SCAN+rVV10 single point with independent-particle optics (11 atoms, 48 k-points, 1 k-point for the optics, 43 empty bands): 1.9 min on 4 vCPUs (Intel Xeon).", "Together these used 2.5 vCPU-hours."]}}